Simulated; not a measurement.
{"material": "Pb(111) on Mo₅Si₃(101) (W₅Si₃ structure)", "family": "metal films on silicides and a germanide", "design": {"metal": "Pb(111)", "substrate": "Mo5Si3(101)"}, "interface": "Pb(111) on Mo₅Si₃(101) (W₅Si₃ structure)", "metal_structure": "fcc", "model": "A clean film on a clean face, at 0 K. It is strained to a common cell with at least six of its atoms to a layer, and never to a smaller one or a multiple of that, even where the two lattices match, so it usually meets the face at many different sites. The work of adhesion is the work to part them, or twice the metal's surface energy if that is less. The contact angle follows from it by the Young–Dupré equation.", "method": "r²SCAN+rVV10 with PAW at 450 eV, in the DFT code. The learned potential PET-MAD searched for the face's reconstruction and the film's placing, and DFT relaxed the lowest that it found, with the ceramic's lower half held and the film's outer layers rigid. There is no dipole correction. Each material's crystal and surface energy, and an insulator's band edges, were calculated once beforehand, and aren't among this design's timed runs.", "check_against_measurements": {"summary": "No measurement of wetting was found for these crystals, so the values are unchecked. On insulating oxides and halides, the same method's changes were 0.73 J/m² off, against 0.84 for predicting none.", "properties": {}}, "work_of_adhesion_J_per_m2": 0.93, "work_to_part_J_per_m2": 1.8, "work_to_part_before_sides_relax_J_per_m2": 2.27, "work_to_part_by_PET_MAD_J_per_m2": 1.54, "given_back_as_sides_relax_J_per_m2": {"film": 0.3, "ceramic": 0.16}, "contact_angle_degrees": 0, "metal_surface_energy_J_per_m2": 0.47, "ceramic_surface_energy_mean_of_both_faces_J_per_m2": 2.74, "first_layer_above_highest_ceramic_atom_angstrom": 2.01, "first_layer_to_nearest_ceramic_atom": {"Pb–Mo": {"least_angstrom": 2.86, "mean_angstrom": 3.01, "film_atoms": 10, "film_atoms_near_the_least": 8, "near_means_within_angstrom": 0.35}, "Pb–Si": {"least_angstrom": 2.86, "mean_angstrom": 3.25, "film_atoms": 10, "film_atoms_near_the_least": 5, "near_means_within_angstrom": 0.35}}, "in_the_top_angstrom_of_a_cell_of_the_bare_face": "4 Mo and 3 Si", "area_angstrom2": 103.9, "film_principal_strains": [0.0325, -0.053], "angle_as_laid_between_film_shortest_in_plane_bond_and_face_shortest_repeat_degrees": 0.0, "k_mesh": [4, 2, 1], "crystals": ["Mo₅Si₃ is indexed in I4/mcm, with a = 9.626 Å, c = 4.884 Å, as DFT relaxed it. It started from the Crystallography Open Database's entry 1537674, which PET-MAD relaxed first."], "structure_relaxed_by_PET_MAD": {"cell_angstrom": [[7.231, 0.0, 0.0], [-1.649, 14.369, 0.0], [0.0, 0.0, 29.649]], "elements": ["Mo", "Mo", "Si", "Si", "Mo", "Mo", "Mo", "Mo", "Si", "Si", "Mo", "Mo", "Si", "Si", "Mo", "Mo", "Mo", "Mo", "Si", "Si", "Mo", "Mo", "Mo", "Mo", "Si", "Si", "Mo", "Mo", "Si", "Si", "Mo", "Mo", "Mo", "Mo", "Si", "Si", "Mo", "Mo", "Mo", "Mo", "Si", "Si", "Mo", "Mo", "Si", "Si", "Mo", "Mo", "Mo", "Mo", "Si", "Si", "Mo", "Mo", "Mo", "Mo", "Si", "Si", "Mo", "Mo", "Si", "Si", "Mo", "Mo", "Pb", "Pb", "Pb", "Pb", "Pb", "Pb", "Pb", "Pb", "Pb", "Pb", "Pb", "Pb", "Pb", "Pb", "Pb", "Pb", "Pb", "Pb", "Pb", "Pb", "Pb", "Pb", "Pb", "Pb", "Pb", "Pb", "Pb", "Pb", "Pb", "Pb", "Pb", "Pb", "Pb", "Pb", "Pb", "Pb", "Pb", "Pb", "Pb", "Pb"], "positions_angstrom": [[0.215, 2.797, 5.5], [-0.61, 9.981, 5.5], [3.582, 5.387, 5.701], [2.758, 12.571, 5.701], [5.658, 6.907, 6.023], [4.833, 14.091, 6.023], [1.06, 5.315, 5.846], [0.235, 12.499, 5.846], [5.086, 1.884, 5.702], [4.262, 9.068, 5.702], [2.802, 2.996, 6.24], [1.978, 10.18, 6.24], [1.584, 0.743, 6.118], [0.76, 7.928, 6.118], [5.663, 4.274, 6.687], [4.839, 11.458, 6.687], [3.82, 0.226, 7.247], [2.996, 7.41, 7.247], [0.738, 3.684, 7.829], [-0.086, 10.868, 7.829], [6.723, 1.484, 7.934], [5.898, 8.668, 7.934], [0.332, 6.184, 8.036], [-0.492, 13.368, 8.036], [4.383, 2.569, 8.097], [3.559, 9.754, 8.097], [2.993, 4.809, 8.265], [2.168, 11.994, 8.265], [4.981, 6.298, 8.513], [4.156, 13.482, 8.513], [2.007, 1.771, 8.852], [1.182, 8.956, 8.852], [5.873, 4.117, 9.507], [5.051, 11.305, 9.489], [2.077, 6.787, 9.933], [1.261, 13.984, 9.916], [4.92, 1.119, 10.107], [4.087, 8.299, 10.107], [-0.496, 6.919, 10.331], [-1.312, 14.123, 10.308], [3.503, 3.315, 10.296], [2.691, 10.497, 10.27], [1.187, 4.43, 10.414], [0.373, 11.602, 10.352], [-0.086, 2.245, 10.645], [-0.901, 9.419, 10.606], [4.069, 5.693, 11.063], [3.229, 12.876, 11.083], [2.169, 1.669, 11.702], [1.377, 8.815, 11.68], [6.317, 5.117, 12.086], [5.51, 12.342, 12.028], [5.055, 2.931, 12.231], [4.24, 10.125, 12.206], [6.768, 0.506, 12.607], [5.97, 7.72, 12.583], [2.749, 4.048, 12.605], [1.92, 11.156, 12.536], [1.376, 6.164, 12.558], [0.57, 13.283, 12.492], [4.25, 0.51, 12.568], [3.443, 7.668, 12.598], [0.369, 3.167, 13.104], [-0.447, 10.434, 12.986], [8.613, 20.86, 15.419], [7.595, 15.216, 14.691], [10.152, 18.018, 15.073], [4.865, 20.487, 14.993], [8.185, 8.767, 14.814], [10.938, 12.475, 14.402], [4.531, 15.476, 15.409], [6.793, 18.127, 15.808], [4.867, 9.304, 15.077], [7.282, 12.064, 15.323], [7.124, 20.641, 18.431], [7.012, 14.867, 18.22], [8.974, 17.7, 18.311], [10.767, 20.634, 18.361], [6.999, 9.119, 18.295], [8.812, 11.93, 18.122], [10.576, 14.739, 18.368], [5.174, 17.68, 18.521], [10.665, 9.158, 18.305], [5.251, 12.008, 18.065], [5.296, 19.87, 21.289], [5.232, 14.123, 21.289], [7.072, 16.997, 21.289], [8.912, 19.87, 21.289], [5.169, 8.375, 21.289], [7.008, 11.249, 21.289], [8.848, 14.123, 21.289], [10.688, 16.997, 21.289], [8.784, 8.375, 21.289], [10.624, 11.249, 21.289], [8.933, 21.786, 24.149], [8.869, 16.039, 24.149], [10.709, 18.912, 24.149], [5.317, 21.786, 24.149], [8.806, 10.291, 24.149], [10.645, 13.165, 24.149], [5.254, 16.039, 24.149], [7.093, 18.912, 24.149], [5.19, 10.291, 24.149], [7.03, 13.165, 24.149]]}, "structure_relaxed_by_DFT": {"cell_angstrom": [[7.231, 0.0, 0.0], [-1.649, 14.369, 0.0], [0.0, 0.0, 29.649]], "elements": ["Mo", "Mo", "Si", "Si", "Mo", "Mo", "Mo", "Mo", "Si", "Si", "Mo", "Mo", "Si", "Si", "Mo", "Mo", "Mo", "Mo", "Si", "Si", "Mo", "Mo", "Mo", "Mo", "Si", "Si", "Mo", "Mo", "Si", "Si", "Mo", "Mo", "Mo", "Mo", "Si", "Si", "Mo", "Mo", "Mo", "Mo", "Si", "Si", "Mo", "Mo", "Si", "Si", "Mo", "Mo", "Mo", "Mo", "Si", "Si", "Mo", "Mo", "Mo", "Mo", "Si", "Si", "Mo", "Mo", "Si", "Si", "Mo", "Mo", "Pb", "Pb", "Pb", "Pb", "Pb", "Pb", "Pb", "Pb", "Pb", "Pb", "Pb", "Pb", "Pb", "Pb", "Pb", "Pb", "Pb", "Pb", "Pb", "Pb", "Pb", "Pb", "Pb", "Pb", "Pb", "Pb", "Pb", "Pb", "Pb", "Pb", "Pb", "Pb", "Pb", "Pb", "Pb", "Pb", "Pb", "Pb", "Pb", "Pb"], "positions_angstrom": [[0.215, 2.797, 5.5], [-0.61, 9.981, 5.5], [3.582, 5.387, 5.701], [2.758, 12.571, 5.701], [5.658, 6.907, 6.023], [4.833, 14.091, 6.023], [1.06, 5.315, 5.846], [0.235, 12.499, 5.846], [5.086, 1.884, 5.702], [4.262, 9.068, 5.702], [2.802, 2.996, 6.24], [1.978, 10.18, 6.24], [1.584, 0.743, 6.118], [0.76, 7.928, 6.118], [5.663, 4.274, 6.687], [4.839, 11.458, 6.687], [3.82, 0.226, 7.247], [2.996, 7.41, 7.247], [0.738, 3.684, 7.829], [-0.086, 10.868, 7.829], [6.723, 1.484, 7.934], [5.898, 8.668, 7.934], [0.332, 6.184, 8.036], [-0.492, 13.368, 8.036], [4.383, 2.569, 8.097], [3.559, 9.754, 8.097], [2.993, 4.809, 8.265], [2.168, 11.994, 8.265], [4.981, 6.298, 8.513], [4.156, 13.482, 8.513], [2.007, 1.771, 8.852], [1.182, 8.956, 8.852], [5.863, 4.117, 9.524], [5.038, 11.303, 9.521], [2.056, 6.761, 9.908], [1.231, 13.956, 9.896], [4.888, 1.084, 10.085], [4.057, 8.269, 10.096], [-0.499, 6.908, 10.346], [-1.327, 14.104, 10.322], [3.485, 3.3, 10.292], [2.672, 10.471, 10.265], [1.158, 4.391, 10.414], [0.333, 11.564, 10.366], [-0.122, 2.222, 10.626], [-0.942, 9.398, 10.601], [4.056, 5.665, 11.085], [3.218, 12.842, 11.058], [2.149, 1.628, 11.663], [1.36, 8.776, 11.656], [6.329, 5.112, 12.098], [5.504, 12.345, 12.079], [5.056, 2.92, 12.211], [4.23, 10.13, 12.221], [6.775, 0.504, 12.625], [5.955, 7.717, 12.6], [2.756, 3.999, 12.606], [1.907, 11.127, 12.513], [1.404, 6.171, 12.55], [0.597, 13.293, 12.481], [4.27, 0.497, 12.534], [3.448, 7.673, 12.594], [0.363, 3.13, 13.074], [-0.456, 10.403, 12.967], [8.793, 20.845, 15.266], [7.802, 15.34, 14.67], [10.265, 17.933, 15.09], [4.87, 20.585, 15.009], [8.299, 8.852, 14.832], [10.721, 12.587, 14.401], [4.742, 15.422, 15.481], [6.845, 18.309, 15.697], [4.846, 9.442, 15.107], [7.146, 12.182, 15.25], [7.064, 20.612, 18.183], [7.078, 14.889, 18.014], [8.932, 17.664, 18.246], [10.627, 20.625, 18.25], [6.9, 9.067, 17.899], [8.748, 11.888, 18.013], [10.514, 14.699, 18.27], [5.116, 17.665, 18.339], [10.573, 9.159, 18.266], [5.131, 12.018, 17.962], [5.268, 19.838, 21.065], [5.205, 14.091, 21.065], [7.044, 16.964, 21.065], [8.884, 19.838, 21.065], [5.141, 8.343, 21.065], [6.981, 11.217, 21.065], [8.82, 14.091, 21.065], [10.66, 16.964, 21.065], [8.757, 8.343, 21.065], [10.596, 11.217, 21.065], [8.905, 21.754, 23.925], [8.842, 16.006, 23.925], [10.681, 18.88, 23.925], [5.289, 21.754, 23.925], [8.778, 10.259, 23.925], [10.618, 13.133, 23.925], [5.226, 16.006, 23.925], [7.065, 18.88, 23.925], [5.162, 10.259, 23.925], [7.002, 13.133, 23.925]]}, "work_of_adhesion_is_capped": "The calculated work to part is larger than the metal's own work of cohesion, so the work of adhesion is the latter. The work to part is the interface's, and a margin of under about 0.1 J/m² doesn't settle which would break first.", "notes_on_the_results": {"warnings": ["The ceramic's top, from which the height is taken, is at its highest Mo, and 0.21 Å above the bare face's. Of the atoms in its outer 1 Å, 3 of 8 Mo have risen by 0.14 to 0.21 Å and 4 of 6 Si have sunk by 0.14 to 0.17 Å. The rest have kept their heights within 0.1 Å."]}, "run_times": ["search of a film's placings with PET-MAD (104 atoms): 66 s on 16 vCPUs (AMD EPYC).", "r²SCAN+rVV10 relaxation of a slab, 5 runs (40 to 104 atoms): 42 to 401 s each on 16 vCPUs (AMD EPYC, Intel Xeon)."]}